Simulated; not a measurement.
{"film": "amorphous In–Ti oxide (In:Ti = 5:1)", "defect": "one added H", "series": "Added H atoms in amorphous In–Ti oxide (In:Ti = 5:1), from site to site", "method": "Plane-wave PAW DFT in our DFT code, at the one k-point (¼, ¼, ¼) and at the film's own fixed lattice. r²SCAN found the structures, with the middle of a smooth cutoff at 330 eV in the searches and then at 540 eV. HSE06, DD-PBE0 and HISS are single points at those structures, at 510 eV. DD-PBE0 has 1/ε∞ = 0.24 of exact exchange, by the film's calculated ε∞, and HISS is a double range-separated hybrid. An even number of electrons was relaxed without spin, and then tested for a lower magnetic state in r²SCAN, but in the hybrids' single points only at saddles with a narrow gap, and where Ti has about a fifth or more of r²SCAN's highest filled level. \"HSE06, relaxed\" is no single point, but has each structure converged again in HSE06. At each charge DFT relaxed starting structures about the site, and for a full shell that stayed there a learned potential proposed more. The lowest form at the site was taken, which needn't be the lowest in the cell. Where hops were searched, it then settled, step by step, into any lower minimum that it reaches with its electrons kept, either over less than 0.2 eV or, if that minimum is no hop away, by a way no higher than its lowest hop. Values are for the settled form unless they say otherwise. No search was made for single electrons on one or two Ti ions, which r²SCAN may not hold. H was searched throughout one sphere, of radius 3.5 Å about an O, so its forms lie at different places. At +1 it's a hydroxyl. At −1 it was searched as H⁻ on metal, and separately as a hydroxyl beside two electrons that metals trap within 4.2 Å of the H, and a level takes the lower of those in each method unless it says otherwise. That second search mostly began by drawing two metals together as the O between them made way, or by making room for a lone pair on any Sn, Sb or Ge. It had no learned potential, hops or settling, so how fast its form arises is unknown, and charge 0 wasn't started from it. A formation energy has the Fermi level at the conduction edge, counts O from ½O₂ and H from ½H₂ at rest, and has Kumagai and Oba's correction for a charge's images. A level (q/q′) is the Fermi level at which those charges tie. Levels are counted from the same method's conduction edge in the perfect cell, with its atoms at rest, so a negative one is in the gap and a positive one in the band. That edge is at Γ, from a 2×2×2 mesh. Electrons that spread over more than a quarter of the atoms are the band's, and give no value. Atoms' shares and charges, lengths and harmonic wavenumbers are r²SCAN's. A free energy adds the ideal gas and three modes for each atom that comes or goes, and no other change in the film's vibrations or edges. To see whether the glass itself had relaxed, each full shell's form was undone, with any missing O put back in the best of up to 25 holes. A form one hop away wasn't, and may include such a gain. It's the end of one of the lowest few hops, and others may end lower. A metal counts as bonded to O and to H within 2.65 and 2.45 Å for In and 2.55 and 2.3 Å for Ti. A bond to O is broken or made if it passes that by 0.15 Å on both sides. Coordinates are in Å from the O, the vacant site, the H or the middle of two H.", "film's_making": "The film is modelled by 6 cubic and periodic cells of 155 atoms, with no surface and no hydrogen of their own. They're fully oxidised (In at +3, Ti at +4), so no cation dopes them, and they have no carriers. A learned potential cooled each from a melt, at 30 K/ps from 1,900 to 700 K, at no pressure. Its cations began mixed at random, and cells so small can't show whether they would separate. 1 more of this film's cells was dropped for beginning to crystallise. r²SCAN relaxed the cells to zero pressure, though a cube keeps a shear stress, mostly of 1 to 2 GPa, and aged them: it put a vacancy (neutral, and +2) or a proton at each O, or a hydride beside each metal atom, relaxed, undid that and relaxed again, and kept forms that were over 0.04 eV lower with no O–O or metal–metal bond. A wider search can still find lower ones. A sputtered or ALD film isn't made so, and its structure may differ.", "known_errors": "A random sample of defects was repeated, across some tens of amorphous oxides of In or Sn with various other cations. At the same structures, 34 r²SCAN levels differed in VASP by 0.03 eV, and 70 formation energies by 0.05 (root mean squares; 2 and 4% of the gap). From each method's conduction edge, 136 levels lay on average 0.53 eV higher in r²SCAN than in the RPA with G₀W₀'s edge, and 0.38 higher in HSE06 (20 and 14% of G₀W₀'s gap). DD-PBE0's and HISS's differed from the RPA's by 2 and 4% of it (root mean squares), though their gaps are 19 and 23% wider. None of those was a one-electron level, or that of a hydroxyl's own search. At 16 sites in ten oxides with other cations than In, Ga and Zn, about 50% more starts were added to r²SCAN's search for a hydroxyl at −1. Fourteen kept their energy within 0.05 eV. One came out 0.09 eV higher, and one 0.74 lower, which lowers its level by about a third of r²SCAN's gap. The following tests are of the same methods in amorphous In–Ga–Zn oxides. At 34 sites r²SCAN's search was repeated with twice the effort and another seed. Of their 60 forms, 49 kept their energy within 0.05 eV. Seven came out lower, by up to 0.4 eV (about 30% of r²SCAN's gap), and four higher, by up to 0.75. Forms in five compositions were relaxed again in cells eight times as large, in r²SCAN at the lower cutoff and with no new search. Some bare vacancies then gave their electrons to the band, and fell by 0.4 to 1.5 eV (30% of r²SCAN's gap or more), so the small cell can hold forms that a film wouldn't. They were all three neutral ones whose filled level lay within 0.3 eV of the conduction edge, three of 13 from there to 0.7, and seven of nine at +1 within 0.6, but none of 13 deeper forms. With electrons kept at the defect, 39 levels moved by 0.05 eV (root mean square; 4% of that gap), and 81 formation energies by 0.06, but 20 others, in which more than five atoms move over 0.5 Å, by 0.18 (15%). Those tests were made before the hydroxyl was searched at −1. With about twice the starts its energy stayed within 0.05 eV at 17 of 24 sites, fell at six, by up to 0.3 eV (about 25% of r²SCAN's gap), and rose at one, by 0.4. A site then also starts from the whole cell's other minima, which lowered about one in eight, by a median of 0.3 eV and up to 1.2. Others may be missed by as much. In cells eight times as large, 20 forms with two electrons trapped beside one H were relaxed again too. Five of the nine whose filled level lay over r²SCAN's conduction edge or within 0.3 eV of it gave them to the band, but none of 11 deeper ones. With their electrons kept, their levels moved by 0.05 eV (root mean square; 3% of r²SCAN's gap). With the hydroxyl, 13 r²SCAN levels differed in VASP by 0.02 eV (2% of the gap), and 11 lay on average 0.57 eV over the RPA's, HSE06's 0.36 over, DD-PBE0's 0.04 under and HISS's 0.06 over (19, 12, 1 and 2% of G₀W₀'s gap). The correction for images puts its whole charge at the H, which by a model of two point charges lowers its level by about 0.02 eV.", "lab_check": "Nothing that this method gives for defects in this film has been checked against measurements. Against six measured amorphous oxides with Sn or Mg, HSE06's gaps were on average 31% too narrow, and HISS's and DD-PBE0's 12 and 15% off (root mean squares). What follows is of the same method in oxides of In, Ga and Zn alone. We found no measured thermodynamic level or formation energy of this defect in an amorphous film, so those and their trends with composition are unchecked. r²SCAN and HSE06 make H a shallow donor in crystalline ZnO, In₂O₃ and β-Ga₂O₃, as H or muonium is observed to be, while DD-PBE0 and HISS put its (+1/−1) level 0.3 eV under β-Ga₂O₃'s conduction edge. In dense amorphous InGaZnO₄ each method makes the lowest H⁺ stabler than the lowest H⁻ up to the conduction edge, in all eight cells, and in HSE06 no neutral atom was stable at any of 58 sites, as measured carriers and muons imply. A hydroxyl beside two trapped electrons, which was searched after that check, is stabler than the cell's lowest H⁺ at the edge in one of them in DD-PBE0 and HISS, and in none in r²SCAN or HSE06. With no bar set, H⁻'s filled level there (at the 50 or so sites where it stood out from the valence band) was on average 27% shallower in HSE06 than a measured state that grows with H but may be OH's, and 3 to 6% deeper in HISS and DD-PBE0. Five of hydrogen's harmonic wavenumbers in crystalline ZnO and In₂O₃ were 5.3% from measured ones in r²SCAN (root mean square, with the stretches' anharmonicity taken out), which just misses our bar of 5%. HSE06's gap of amorphous InGaZnO₄ is 21% under measured ones, and DD-PBE0's and HISS's are 8 to 9% over.", "cell": {"atoms": "In50 Ti10 O95", "side_Å": 12.61, "film's_density_g/cm³": 6.37}, "site": "cell 5, site 91, an O that was chosen at random, apart from its cell's others", "cell's_gap_eV": {"r²SCAN": 1.74, "HSE06": 2.69, "DD-PBE0": 3.3, "HISS": 3.6, "HSE06, relaxed": 2.76}, "calculated_static_permittivity_in_the_correction": 18.1, "charges": [{"charge": "+1", "starting_structures": "56, of which 11 went to another place or bonding", "hydrogen_is": "a hydroxyl", "hydrogen": [{"nearest_O_Å": 0.975, "next_O_Å": 1.96, "between_those_O_Å": 2.86, "nearest_O's_metals": "In at 2.21 Å (6 O), In at 2.25 Å (6 O)", "Bader_charge_e": 0.57}], "from_the_chosen_site_Å": 2.67, "film's_change": {"furthest_move": "In by 0.70 Å", "move_over_0.5_Å": "1 In and 1 O", "bonds_broken": "1 In–O", "bonds_made": "1 In–O"}, "atoms_within_3.5_Å_xyz": "H 0.00 0.00 0.00; O 0.77 -0.56 -0.19; O -1.90 0.47 -0.15; In -1.96 -1.61 -0.07; In 2.04 0.79 -1.40; O -0.85 -1.67 1.85; O 1.58 2.12 0.31; O -0.87 1.40 2.18; In 1.42 -1.69 1.64; Ti 0.95 1.77 1.94; Ti -2.05 2.01 0.78; O 0.55 1.73 -2.44; O 1.89 0.25 2.40; O -0.81 3.31 0.36; O 2.12 -2.11 -1.80", "H's_wavenumbers_cm⁻¹": [3534, 1018, 742], "formation_energy_eV": {"r²SCAN": -0.89, "HSE06": -0.77, "DD-PBE0": -0.48, "HISS": -0.48, "HSE06, relaxed": -0.71}, "of_which_the_images'_correction_in_r²SCAN_eV": 0.07, "to_add_for_a_free_energy_eV": {"for its H, against 0.05 bar of H₂": {"100 °C": 0.44}}}, {"charge": "0", "searched_without": "any start from the hydroxyl beside trapped electrons, which with one electron may be a form too, and the lowest", "starting_structures": "2, of which 2 gave electrons to the conduction band", "no_form": "r²SCAN found none here, and the hybrids weren't tried."}, {"charge": "−1", "searched_as": "H⁻ on metal", "starting_structures": "45, of which 6 went to another place or bonding and 13 gave electrons to the conduction band", "hydrogen_is": "H on metal", "hydrogen": [{"nearest_O_Å": 2.632, "its_metals": "In at 1.82 Å (4 O), In at 1.93 Å (5 O)", "Bader_charge_e": -0.43}], "from_the_chosen_site_Å": 4.59, "film's_change": {"furthest_move": "O by 1.31 Å", "move_over_0.5_Å": "2 O and 1 Ti", "bonds_broken": "2 In–O"}, "atoms_within_3.5_Å_xyz": "H 0.00 0.00 0.00; In 0.17 -0.48 1.74; In -0.78 0.20 -1.75; O -1.28 -1.81 -1.42; O -1.26 1.04 2.15; O -0.84 2.27 -1.32; O 0.56 -2.53 1.17; O 1.23 0.28 -2.60; O 2.12 0.35 2.04; O 1.95 2.32 -0.56; O 1.56 -2.53 -1.33; In 0.38 3.44 0.05", "H's_wavenumbers_cm⁻¹": [1706, 668, 542], "highest_filled_Kohn–Sham_level_with_over_8%_on_H,_where_near_or_over_the_valence_edge_eV": {"r²SCAN": -1.57, "HSE06": -2.42, "DD-PBE0": -3.03, "HISS": -3.24, "HSE06, relaxed": -2.42}, "formation_energy_eV": {"r²SCAN": 0.92, "HSE06": 0.82, "DD-PBE0": 0.53, "HISS": 0.43, "HSE06, relaxed": 0.78}, "of_which_the_images'_correction_in_r²SCAN_eV": 0.09, "a_lower_form_one_hop_away": {"hop": "from H on metal to a hydroxyl", "barrier_in_r²SCAN_eV": 0.8, "formation_energy_eV": {"r²SCAN": 0.65, "HSE06": 0.61, "DD-PBE0": 0.3, "HISS": 0.44, "HSE06, relaxed": 0.55}}, "to_add_for_a_free_energy_eV": {"for its H, against 0.05 bar of H₂": {"100 °C": 0.29}}}, {"charge": "−1", "searched_as": "a hydroxyl beside two trapped electrons", "starting_structures": "84, of which 47 gave electrons to the conduction band, 20 went to another place or bonding and 3 trapped their charge elsewhere in the film", "hydrogen_is": "a hydroxyl", "hydrogen": [{"nearest_O_Å": 0.968, "next_O_Å": 2.26, "between_those_O_Å": 2.76, "nearest_O's_metals": "In at 2.26 Å (6 O), In at 2.34 Å (6 O), In at 2.37 Å (4 O)", "Bader_charge_e": 0.52}], "trapped_electrons": {"of_the_highest_filled_level": "In with 4 O has 26% (and gains 0.71 e), In with 5 O has 15% (and gains 0.36 e)", "closest_of_those_metals": "In–In at 3.03 Å, against 3.75 in the perfect film"}, "from_the_chosen_site_Å": 2.26, "film's_change": {"furthest_move": "O by 1.64 Å", "move_over_0.5_Å": "2 O and 1 Ti", "bonds_broken": "2 In–O"}, "atoms_within_3.5_Å_xyz": "H 0.00 0.00 0.00; O 0.41 -0.73 -0.48; O 1.35 1.82 0.02; Ti 0.78 1.53 1.69; O -1.04 1.18 1.87; In -1.80 -1.55 -0.79; In 1.84 0.48 -1.73; O -1.04 -1.92 1.46; O 1.66 -0.04 2.08; In 1.19 -2.00 1.32; O -2.74 0.18 0.12; Ti -2.41 1.82 0.64; O 0.34 1.43 -2.72; O -1.05 3.03 0.04; In -1.81 -0.57 2.90; In -1.25 2.51 -2.08", "H's_wavenumbers_cm⁻¹": [3694, 871, 731], "trapped_electrons'_Kohn–Sham_level_eV": {"r²SCAN": -0.38, "HSE06": -0.86, "DD-PBE0": -1.46, "HISS": -1.31, "HSE06, relaxed": -1.09}, "formation_energy_eV": {"r²SCAN": 1.21, "HSE06": 1.13, "DD-PBE0": 0.83, "HISS": 1.0, "HSE06, relaxed": 1.07}, "of_which_the_images'_correction_in_r²SCAN_eV": 0.08, "to_add_for_a_free_energy_eV": {"for its H, against 0.05 bar of H₂": {"100 °C": 0.44}}, "relaxed_at_+1,_in_r²SCAN_at_the_lower_cutoff": {"over_the_form_given_at_+1_eV": 0.0, "film's_furthest_atom_from_its_first_place_Å": 0.7}}], "level_(+1/−1)_from_the_conduction_edge_eV": {"r²SCAN": 0.91, "HSE06": 0.79, "DD-PBE0": 0.51, "HISS": 0.45, "HSE06, relaxed": 0.75}, "that_level_with_each_form_at_−1_eV": {"searched as H⁻ on metal": {"r²SCAN": 0.91, "HSE06": 0.79, "DD-PBE0": 0.51, "HISS": 0.45, "HSE06, relaxed": 0.75}, "searched as a hydroxyl beside two trapped electrons": {"r²SCAN": 1.05, "HSE06": 0.95, "DD-PBE0": 0.66, "HISS": 0.74, "HSE06, relaxed": 0.89}}, "that_level_with_the_lower_forms_one_hop_away_eV": {"r²SCAN": 0.77, "HSE06": 0.69, "DD-PBE0": 0.39, "HISS": 0.46, "HSE06, relaxed": 0.63}, "stable_charge_at_the_conduction_edge,_before_any_hop": {"r²SCAN": "+1", "HSE06": "+1", "DD-PBE0": "+1", "HISS": "+1", "HSE06, relaxed": "+1"}, "those_methods_agree_on_it": true, "notes": ["In the first form at −1, it settled outside the places or the bonding that were searched, and the values are for where it went.", "In the second form at −1, the search's lowest form didn't keep its electrons at the full cutoff, so this is the next that did, which lay 0.35 eV higher in the search.", "In the second form at −1, a start whose charge was trapped further off, and so doesn't count as this defect's, lay 0.2 eV lower in the search."], "note_on_the_runs": "A run of rough relaxations has up to four, with the time of all and the steps of the longest.", "run_times": ["rough r²SCAN relaxations of a search, in our DFT code, 58 runs (155 to 156 atoms): 64 to 2,054 s each on 4 vCPUs (AMD EPYC, Intel Xeon).", "relaxations with a learned potential, and not DFT, 2 runs (156 atoms): 5 to 6 s each on one shared H100.", "r²SCAN relaxation and single point, in our DFT code, 5 runs (155 to 156 atoms): 316 to 634 s each on 8 vCPUs (AMD EPYC, Intel Xeon).", "single points in HSE06, DD-PBE0, HISS, with the search for lower states, in our DFT code, 3 runs (156 atoms): 40 to 49 s each on one H100.", "HSE06 relaxation and single point, in our DFT code, 3 runs (156 atoms): 24 to 29 s each on one H100.", "r²SCAN force constants by finite differences, in our DFT code, 3 runs (156 atoms): 217 to 770 s each on 8 vCPUs (AMD EPYC, Intel Xeon).", "the molecule H₂ in each method, in our DFT code (2 atoms): 312 s on 8 vCPUs (Intel Xeon).", "single points in HSE06, DD-PBE0, HISS, with the search for lower states, in our DFT code (155 atoms): 1,399 s on 16 vCPUs (Intel Xeon).", "HSE06 relaxation and single point, in our DFT code (155 atoms): 822 s on 16 vCPUs (Intel Xeon).", "single points in r²SCAN, HSE06, DD-PBE0, HISS, with the search for lower states, in our DFT code (155 atoms): 158 s on one H100.", "single points in HSE06, with the search for lower states, in our DFT code (155 atoms): 47 s on one H100."]}